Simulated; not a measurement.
{"series": "recombinative desorption, as the site changes (reaction: H* + H* → H₂(g); crystal: Si; face: (001)-2×1; cover of the other sites: H; top layers: with its top three layers of Ge)", "what_changes": "the site", "about": "These values are gathered from the members' own records, and the series may have further members that aren't given here. A pair of members is compared in the methods that have both. The methods disagree on it if two put it in opposite orders, each by more than any stated margin, and it's otherwise too close to tell if one is within that margin. Signs are counted likewise. A percentage is null where the mean size is within the margin. Agreement between methods doesn't show that they're right.", "quantities": [{"quantity": "the barrier from the lowest earlier minimum on the surface to the saddle, in eV", "methods_and_checks": ["Plane-wave PAW DFT on slabs in the DFT code, with no zero-point terms. A learned potential proposed the structures, r²SCAN+rVV10 converged them, and any other method is a single point on those. This sort of step missed our check against measurements. Against 6 measured barriers to the desorption of H₂ from Si, Ge and diamond, and of HCl and HBr from Ge, with zero-point terms added and the lowest of our mechanisms for each, r²SCAN+rVV10 was off by 0.33 eV on average (15% of their mean size), and too high in 4. On the same structures the error was 0.34 eV (15%) in HSE06-D3(BJ), 0.43 eV (19%) in rev-vdW-DF2, 0.49 eV (21%) in RPBE. Of 8 differences over 0.3 eV between those cases, r²SCAN+rVV10 had the right sign in 8, and was off by 0.63 eV (39%) on average. Most of the references rest on desorption peaks with an assumed prefactor, and are uncertain by about 15%. The largest misses, on diamond, are each for one mechanism. RPBE has no dispersion term, so can put a state that dispersion binds, as it does a large adsorbed molecule, far too high. The methods' agreement is therefore also counted without it. A value “on a cluster” is a hybrid's on the slab, corrected to the named method on a cluster that is cut from it, and so isn't independent of that hybrid's."], "members": [{"member": "at neighbouring atoms of two dimers in one row (Ge–H and Ge–H)", "note": "The path rises with no saddle."}, {"member": "at the two atoms of one dimer (Ge–H and Ge–H)", "note": "Its own record lists a doubt.", "r²SCAN+rVV10": 2.24, "HSE06-D3(BJ)": 2.27, "rev-vdW-DF2": 1.97, "RPBE": 2.01, "ωB97M-V on a cluster": 2.52}, {"member": "with both atoms from the first of two neighbouring top atoms that aren't dimerised (GeH–H and GeH–H)", "note": "Its own record lists a doubt.", "r²SCAN+rVV10": 1.66, "CCSD(T) on a cluster": 1.83, "HSE06-D3(BJ)": 1.73, "rev-vdW-DF2": 1.5, "RPBE": 1.56, "ωB97M-V": 1.83}, {"member": "with one atom from each of two neighbouring top atoms that aren't dimerised (GeH–H and GeH–H)", "r²SCAN+rVV10": 2.17, "HSE06-D3(BJ)": 2.2, "rev-vdW-DF2": 1.98, "RPBE": 1.95}], "agreement": {"margin": 0.03, "all methods but RPBE and ωB97M-V on a cluster and CCSD(T) on a cluster": {"on_each_member's_sign": {"agree": 3, "disagree": 0}, "on_each_pair's_order": {"agree": 2, "disagree": 0, "too_close_to_tell": 1}}, "all methods": {"on_each_member's_sign": {"agree": 3, "disagree": 0}, "on_each_pair's_order": {"agree": 2, "disagree": 0, "too_close_to_tell": 1}}, "HSE06-D3(BJ) against r²SCAN+rVV10": {"on_each_member's_sign": {"agree": 3, "disagree": 0}, "on_each_pair's_order": {"agree": 3, "disagree": 0}, "mean_difference": 0.0433, "mean_absolute_difference_as_percent_of_the_mean_size": 2.1, "mean_absolute_difference_in_changes_between_members_as_percent_of_their_mean_size": 6.9}, "rev-vdW-DF2 against r²SCAN+rVV10": {"on_each_member's_sign": {"agree": 3, "disagree": 0}, "on_each_pair's_order": {"agree": 2, "disagree": 0, "too_close_to_tell": 1}, "mean_difference": -0.207, "mean_absolute_difference_as_percent_of_the_mean_size": 10.2, "mean_absolute_difference_in_changes_between_members_as_percent_of_their_mean_size": 19.0}, "RPBE against r²SCAN+rVV10": {"on_each_member's_sign": {"agree": 3, "disagree": 0}, "on_each_pair's_order": {"agree": 3, "disagree": 0}, "mean_difference": -0.183, "mean_absolute_difference_as_percent_of_the_mean_size": 9.1, "mean_absolute_difference_in_changes_between_members_as_percent_of_their_mean_size": 22.4}}}, {"quantity": "the largest rise on the whole way from the reactants to the products, any desorption included, in eV", "methods_and_checks": ["Plane-wave PAW DFT on slabs in the DFT code, with no zero-point terms. A learned potential proposed the structures, r²SCAN+rVV10 converged them, and any other method is a single point on those. This sort of step missed our check against measurements. Against 6 measured barriers to the desorption of H₂ from Si, Ge and diamond, and of HCl and HBr from Ge, with zero-point terms added and the lowest of our mechanisms for each, r²SCAN+rVV10 was off by 0.33 eV on average (15% of their mean size), and too high in 4. On the same structures the error was 0.34 eV (15%) in HSE06-D3(BJ), 0.43 eV (19%) in rev-vdW-DF2, 0.49 eV (21%) in RPBE. Of 8 differences over 0.3 eV between those cases, r²SCAN+rVV10 had the right sign in 8, and was off by 0.63 eV (39%) on average. Most of the references rest on desorption peaks with an assumed prefactor, and are uncertain by about 15%. The largest misses, on diamond, are each for one mechanism. RPBE has no dispersion term, so can put a state that dispersion binds, as it does a large adsorbed molecule, far too high. The methods' agreement is therefore also counted without it. A value “on a cluster” is a hybrid's on the slab, corrected to the named method on a cluster that is cut from it, and so isn't independent of that hybrid's."], "members": [{"member": "at neighbouring atoms of two dimers in one row (Ge–H and Ge–H)", "note": "No saddle was found.", "r²SCAN+rVV10": 1.69, "HSE06-D3(BJ)": 1.72, "rev-vdW-DF2": 1.37, "RPBE": 1.38}, {"member": "at the two atoms of one dimer (Ge–H and Ge–H)", "note": "Its own record lists a doubt.", "r²SCAN+rVV10": 2.24, "HSE06-D3(BJ)": 2.27, "rev-vdW-DF2": 1.97, "RPBE": 2.01, "ωB97M-V on a cluster": 2.52}, {"member": "with both atoms from the first of two neighbouring top atoms that aren't dimerised (GeH–H and GeH–H)", "note": "Its own record lists a doubt.", "r²SCAN+rVV10": 1.66, "CCSD(T) on a cluster": 1.83, "HSE06-D3(BJ)": 1.73, "rev-vdW-DF2": 1.5, "RPBE": 1.56, "ωB97M-V": 1.83}, {"member": "with one atom from each of two neighbouring top atoms that aren't dimerised (GeH–H and GeH–H)", "r²SCAN+rVV10": 2.17, "HSE06-D3(BJ)": 2.2, "rev-vdW-DF2": 1.98, "RPBE": 1.95}], "agreement": {"margin": 0.03, "all methods but RPBE and ωB97M-V on a cluster and CCSD(T) on a cluster": {"on_each_member's_sign": {"agree": 4, "disagree": 0}, "on_each_pair's_order": {"agree": 4, "disagree": 0, "too_close_to_tell": 2}}, "all methods": {"on_each_member's_sign": {"agree": 4, "disagree": 0}, "on_each_pair's_order": {"agree": 4, "disagree": 0, "too_close_to_tell": 2}}, "HSE06-D3(BJ) against r²SCAN+rVV10": {"on_each_member's_sign": {"agree": 4, "disagree": 0}, "on_each_pair's_order": {"agree": 5, "disagree": 0, "too_close_to_tell": 1}, "mean_difference": 0.04, "mean_absolute_difference_as_percent_of_the_mean_size": 2.1, "mean_absolute_difference_in_changes_between_members_as_percent_of_their_mean_size": 5.4}, "rev-vdW-DF2 against r²SCAN+rVV10": {"on_each_member's_sign": {"agree": 4, "disagree": 0}, "on_each_pair's_order": {"agree": 4, "disagree": 0, "too_close_to_tell": 2}, "mean_difference": -0.235, "mean_absolute_difference_as_percent_of_the_mean_size": 12.1, "mean_absolute_difference_in_changes_between_members_as_percent_of_their_mean_size": 25.2}, "RPBE against r²SCAN+rVV10": {"on_each_member's_sign": {"agree": 4, "disagree": 0}, "on_each_pair's_order": {"agree": 5, "disagree": 0, "too_close_to_tell": 1}, "mean_difference": -0.215, "mean_absolute_difference_as_percent_of_the_mean_size": 11.1, "mean_absolute_difference_in_changes_between_members_as_percent_of_their_mean_size": 28.8}}}, {"quantity": "the reaction energy, in eV", "methods_and_checks": ["Plane-wave PAW DFT on slabs in the DFT code, with no zero-point terms. A learned potential proposed the structures, r²SCAN+rVV10 converged them, and any other method is a single point on those. This sort of step missed our check against measurements. Against 6 measured barriers to the desorption of H₂ from Si, Ge and diamond, and of HCl and HBr from Ge, with zero-point terms added and the lowest of our mechanisms for each, r²SCAN+rVV10 was off by 0.33 eV on average (15% of their mean size), and too high in 4. On the same structures the error was 0.34 eV (15%) in HSE06-D3(BJ), 0.43 eV (19%) in rev-vdW-DF2, 0.49 eV (21%) in RPBE. Of 8 differences over 0.3 eV between those cases, r²SCAN+rVV10 had the right sign in 8, and was off by 0.63 eV (39%) on average. Most of the references rest on desorption peaks with an assumed prefactor, and are uncertain by about 15%. The largest misses, on diamond, are each for one mechanism. RPBE has no dispersion term, so can put a state that dispersion binds, as it does a large adsorbed molecule, far too high. The methods' agreement is therefore also counted without it. A value “on a cluster” is a hybrid's on the slab, corrected to the named method on a cluster that is cut from it, and so isn't independent of that hybrid's."], "members": [{"member": "at neighbouring atoms of two dimers in one row (Ge–H and Ge–H)", "r²SCAN+rVV10": 1.68, "HSE06-D3(BJ)": 1.7, "rev-vdW-DF2": 1.2, "RPBE": 1.09, "ωB97M-V on a cluster": 1.81}, {"member": "at the two atoms of one dimer (Ge–H and Ge–H)", "note": "Its own record lists a doubt.", "r²SCAN+rVV10": 1.4, "HSE06-D3(BJ)": 1.41, "rev-vdW-DF2": 0.96, "RPBE": 0.82, "ωB97M-V on a cluster": 1.49}, {"member": "with both atoms from the first of two neighbouring top atoms that aren't dimerised (GeH–H and GeH–H)", "note": "Its own record lists a doubt.", "r²SCAN+rVV10": 0.84, "CCSD(T) on a cluster": 1.07, "HSE06-D3(BJ)": 0.88, "rev-vdW-DF2": 0.51, "RPBE": 0.34, "ωB97M-V": 1.04}, {"member": "with one atom from each of two neighbouring top atoms that aren't dimerised (GeH–H and GeH–H)", "r²SCAN+rVV10": -0.06, "HSE06-D3(BJ)": -0.02, "rev-vdW-DF2": -0.14, "RPBE": -0.36, "ωB97M-V on a cluster": 0.02}], "agreement": {"margin": 0.03, "all methods but RPBE and ωB97M-V on a cluster and CCSD(T) on a cluster": {"on_each_member's_sign": {"agree": 3, "disagree": 0, "too_close_to_tell": 1}, "on_each_pair's_order": {"agree": 6, "disagree": 0}}, "all methods": {"on_each_member's_sign": {"agree": 3, "disagree": 0, "too_close_to_tell": 1}, "on_each_pair's_order": {"agree": 6, "disagree": 0}}, "HSE06-D3(BJ) against r²SCAN+rVV10": {"on_each_member's_sign": {"agree": 3, "disagree": 0, "too_close_to_tell": 1}, "on_each_pair's_order": {"agree": 6, "disagree": 0}, "mean_difference": 0.0275, "mean_absolute_difference_as_percent_of_the_mean_size": 2.8, "mean_absolute_difference_in_changes_between_members_as_percent_of_their_mean_size": 1.9}, "rev-vdW-DF2 against r²SCAN+rVV10": {"on_each_member's_sign": {"agree": 4, "disagree": 0}, "on_each_pair's_order": {"agree": 6, "disagree": 0}, "mean_difference": -0.332, "mean_absolute_difference_as_percent_of_the_mean_size": 33.4, "mean_absolute_difference_in_changes_between_members_as_percent_of_their_mean_size": 22.7}, "RPBE against r²SCAN+rVV10": {"on_each_member's_sign": {"agree": 4, "disagree": 0}, "on_each_pair's_order": {"agree": 6, "disagree": 0}, "mean_difference": -0.492, "mean_absolute_difference_as_percent_of_the_mean_size": 49.5, "mean_absolute_difference_in_changes_between_members_as_percent_of_their_mean_size": 16.4}, "ωB97M-V on a cluster against r²SCAN+rVV10": {"on_each_member's_sign": {"agree": 2, "disagree": 0, "too_close_to_tell": 1}, "on_each_pair's_order": {"agree": 3, "disagree": 0}, "mean_difference": 0.1, "mean_absolute_difference_as_percent_of_the_mean_size": 9.6, "mean_absolute_difference_in_changes_between_members_as_percent_of_their_mean_size": 2.9}}}]}